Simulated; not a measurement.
{"what": "The passage of one Cl atom through monolayer 1H-MoS₂ with two S vacancies, one in each face and as close as they can be.", "series": ["Non-metal atoms through monolayer 1H-MoS₂ with two S vacancies, one in each face and as close as they can be (the atom changes)", "Cl atoms through openings in monolayer 1H-MoS₂ (the opening changes)", "Cl atoms through sheets with two chalcogen vacancies, one in each face and as close as they can be (the sheet changes)"], "method": "Plane-wave PAW DFT in VASP 6.6.1, with Gaussian smearing of 0.01 eV, and a correction of the energy for the cell's dipole. Structures, and every value that names no other method, are from r²SCAN+rVV10 on Γ alone, at its own lattice constant. Structures, paths and vibrations are on quicker settings (450 eV, coarser grids and softer datasets), and the values under energies are single points at 500 eV. At each minimum and top the next lower total moment was tried too. So was the next higher, if the free guest and the empty sheet have that much, if moments were opposed, or if the gap for turning a spin was under 1.2 eV. Where a low-lying state had two or more unpaired electrons on separate atoms, one start with those opposed was tried as well. The values of HSE06+D3(BJ), rev-vdW-DF2, RPBE+D3(0) are single points at those structures, from r²SCAN+rVV10's lowest spin state and any of another total within 0.4 eV, and not their own minima or saddles. D3 is added by the library dftd3, with no three-body term. Each value under energies includes the change that r²SCAN+rVV10 gave on a shifted 2×2 k-mesh. The periodic cell is neutral, with one guest, and the sheet free-standing, with no substrate or field. Spin is collinear, with no spin–orbit coupling. Energies are static, with no zero-point or thermal terms, except where they say so.", "search": "The learned potential PET-MAD-S 1.6 proposed the structures: it dropped the atom on up to ten spots of each face (or of one, where they're alike) and put it at 16 random places in the sheet, all within 2.4 Å of the defect's middle, and relaxed 4 ways through, of which 1 had its minima relaxed in DFT. The minima and tops given here were then relaxed in r²SCAN+rVV10, with every atom free and the cell fixed, by our own optimiser. A hop's images were roughly relaxed across it, each with a spring to its proposed place, and its saddle was then converged with no spring. A saddle's order was tested only in the guest's own vibrations. The atom was also dropped into the widest channel in r²SCAN+rVV10 itself, and straight over the potential's best landing if that lay within the sheet and no other drop had reached it. The path is the lowest over all those hops, which may be joined through copies by symmetry. Hops that looked far lower than the highest weren't climbed. No path was tried on which the atom stays behind in place of one of the sheet's, or carries one away, so a lower route may exist.", "lab_check": "This kind missed its only measured barrier: r²SCAN+rVV10 gives 4.2 eV for H through flat graphene, four times the 1.0 eV that one lab infers for it (Sun et al., arXiv:1912.09220), perhaps of another process. H's binding to graphene is within 3% of a value inferred from its lifetime on graphite, and Si's bond in graphene's vacancy within 4% of its imaged length. Six of seven observed sites or moments are right. The exception is H on h-BN, which is seen on B in a thin film, and here rests unbonded. Nothing is checked for the chalcogenides, or for a barrier at a defect.", "known_errors": "The search can miss a lower path or minimum. Two random cases that were searched again, harder and from another seed, gave the same within 1 meV, which is too few to say how often. The cell's size is still untested for atoms. The other functionals are at the main one's lattice constant, so part of their spread is strain. In graphene and h-BN, RPBE gains about 0.8 eV for each Å by which the sheet's bonds lengthen in all, which can be most of a low barrier, and rev-vdW-DF2 a third of that. ", "definitions": "A minimum counts if the guest has pulled none of the sheet's atoms from its place and lies within 3.2 Å of the defect's axis, or else only where no other was found. A landing is the lowest such one that an atom dropped from that side relaxed into, which can lie within the sheet, or any lower one on the paths at over 2.1 Å from the middle on that side, if the way from there has the same top. A barrier is the path's top over that landing, so it leaves out the energy to get away again afterwards. The binding energy is the free atom's and the empty sheet's, less that of the deepest minimum that counts, which needn't lie on the path. A height is over the sheet's middle plane, as that lies about the atom.", "empty_sheet": {"cell": "Mo27S52", "lattice_constant_A": 3.176, "faces_are_alike": true, "widest_straight_channel_radius_to_the_nuclei_A": 1.73, "cell_moment_muB": 0, "gap_between_the_cells_levels_at_Γ_eV": {"r²SCAN+rVV10": 1.19, "HSE06+D3(BJ)": 1.69}, "about": "It was relaxed from the lowest form that an earlier search, in our DFT code, had found from starts near the plain cut. One whose atoms have hopped to other sites could be lower.", "largest_move_as_the_opening_relaxed_A": 0.19}, "free_atom_moment_muB": {"r²SCAN+rVV10": 1.0, "HSE06+D3(BJ)": 1.0, "rev-vdW-DF2": 1.0, "RPBE+D3(0)": 1.0}, "energies": {"barrier_from_above_eV": {"r²SCAN+rVV10": 3.31, "HSE06+D3(BJ)": 2.97, "rev-vdW-DF2": 3.27, "RPBE+D3(0)": 3.28}, "binding_energy_eV": {"r²SCAN+rVV10": 3.75, "HSE06+D3(BJ)": 4.17, "rev-vdW-DF2": 3.67, "RPBE+D3(0)": 3.27}, "top_over_the_free_atom_eV": {"r²SCAN+rVV10": -0.44, "HSE06+D3(BJ)": -1.2, "rev-vdW-DF2": -0.4, "RPBE+D3(0)": 0.01}, "deepest_minimum_over_half_a_molecule_of_Cl₂_eV": {"r²SCAN+rVV10": -2.46, "HSE06+D3(BJ)": -2.85, "rev-vdW-DF2": -2.25, "RPBE+D3(0)": -1.97}, "top_over_half_a_molecule_of_Cl₂_eV": {"r²SCAN+rVV10": 0.85, "HSE06+D3(BJ)": 0.12, "rev-vdW-DF2": 1.02, "RPBE+D3(0)": 1.31}, "deepest_minimum_over_an_adatom_on_the_perfect_sheet_eV": {"r²SCAN+rVV10": -2.92, "HSE06+D3(BJ)": -3.37, "rev-vdW-DF2": -2.68, "RPBE+D3(0)": -2.41}, "top_over_an_adatom_on_the_perfect_sheet_eV": {"r²SCAN+rVV10": 0.39, "HSE06+D3(BJ)": -0.4, "rev-vdW-DF2": 0.59, "RPBE+D3(0)": 0.87}}, "agreement": {"barrier_from_above": "The 4 functionals span 0.34 eV (10% of r²SCAN+rVV10's value), and agree on the sign.", "binding_energy": "The 4 functionals span 0.90 eV (24% of r²SCAN+rVV10's value), and agree on the sign.", "top_over_the_free_atom": "The 4 functionals span 1.21 eV (275% of r²SCAN+rVV10's value), and differ in sign."}, "the_guest's_vibrations_per_cm": {"about": "Harmonic, and negative where imaginary. The sheet is held still, so the top's lowest, which is taken as the one along the path, can be real. Those under about 100, or 200 for H, are within the noise.", "at_the_landing_from_above": [274, 278, 282], "at_the_top": [-95, 403, 484]}, "what_zero_point_energy_would_add_to_the_barrier_eV": 0.0, "rates": {"about": "Passages a second of an atom at the upper landing, by harmonic transition-state theory with no tunnelling: the prefactor times exp(−barrier/kT). The prefactor has only the guest's own vibrations and zero-point energy, with the sheet held still and soft or imaginary modes taken as at least 50 cm⁻¹, so it's rough, by a factor of ten or more. It leaves out getting away on the far side, and the atom's leaving, pairing or etching the sheet by easier ways.", "at_25_C": {"log10_of_the_prefactor_per_s": 12.5, "log10_of_the_rate_per_s": {"r²SCAN+rVV10": -43.5, "HSE06+D3(BJ)": -37.7, "rev-vdW-DF2": -42.8, "RPBE+D3(0)": -43.0}, "spread_in_decades": 5.7}, "at_400_C": {"log10_of_the_prefactor_per_s": 12.5, "log10_of_the_rate_per_s": {"r²SCAN+rVV10": -12.3, "HSE06+D3(BJ)": -9.7, "rev-vdW-DF2": -12.0, "RPBE+D3(0)": -12.1}, "spread_in_decades": 2.5}}, "landing_from_above": {"height_A": 1.72, "nearest_neighbours_A": {"Mo": [2.43, 2.43, 2.44]}, "moment_in_the_guest's_paw_sphere_muB": 0.0, "guest_bader_charge_e": -0.53, "largest_move_of_a_sheet_atom_A": 0.22, "cell_moment_muB": {"r²SCAN+rVV10": 1.0, "HSE06+D3(BJ)": 1.0, "rev-vdW-DF2": 1.0, "RPBE+D3(0)": 1.0}, "largest_opposed_moments_in_the_atoms'_spheres_muB": {"r²SCAN+rVV10": [0.52, -0.14], "HSE06+D3(BJ)": [0.62, -0.28]}, "gap_between_the_cells_levels_at_Γ_eV": {"r²SCAN+rVV10": 0.58, "HSE06+D3(BJ)": 1.26}}, "top_of_the_path": {"height_A": 0.0, "nearest_neighbours_A": {"Mo": [2.22, 2.26, 2.26]}, "moment_in_the_guest's_paw_sphere_muB": 0.01, "guest_bader_charge_e": -0.68, "largest_move_of_a_sheet_atom_A": 0.64, "sheet_bonds_opened": ["Mo–Mo from 2.84 to 3.84 Å", "Mo–Mo from 2.84 to 3.91 Å", "Mo–Mo from 2.84 to 3.91 Å"], "cell_moment_muB": {"r²SCAN+rVV10": 1.0, "HSE06+D3(BJ)": 1.0, "rev-vdW-DF2": 1.0, "RPBE+D3(0)": 1.0}, "largest_opposed_moments_in_the_atoms'_spheres_muB": {"r²SCAN+rVV10": [0.82, -0.78], "HSE06+D3(BJ)": [0.99, -1.05], "rev-vdW-DF2": [0.51, -0.28], "RPBE+D3(0)": [0.59, -0.4]}, "gap_between_the_cells_levels_at_Γ_eV": {"r²SCAN+rVV10": 0.72, "HSE06+D3(BJ)": 1.36}, "energy_of_deforming_the_sheet_alone_eV": 3.77}, "path": {"about": "From above to below, in r²SCAN+rVV10 on the quicker settings and the coarser mesh. Energies count from the landing from above, and the images' include the smearing's entropy. Images are only roughly relaxed, on springs, and can lie a few per cent over a saddle. Of two humps in a hop that mirror each other only one was climbed.", "steps": [{"minimum_eV": 0.0, "height_A": 1.72, "nearest_neighbours_A": {"Mo": [2.43, 2.43, 2.44]}}, {"hop": "climbed", "top_eV": 3.27, "images_height_A": [1.72, 1.3, 0.85, -0.0, -0.84, -1.3, -1.72], "images_eV": [0.0, 0.57, 2.09, 3.27, 2.1, 0.58, 0.0], "images_cell_moment_muB": [1.0, 1.0, 1.0, 1.0, 1.0, 1.0, 1.0]}, {"minimum_eV": 0.0, "height_A": -1.72, "nearest_neighbours_A": {"Mo": [2.43, 2.43, 2.44]}}], "crosses_this_far_from_the_axis_A": 0.1}, "structures": {"about": "Cartesian positions in Å, from r²SCAN+rVV10, of the guest and then of 24 of the sheet's atoms about its way.", "cell": [[14.29, 8.25, 0.0], [-14.29, 8.25, 0.0], [0.0, 0.0, 17.0]], "empty": ["Mo 3.12 -1.80 0.00", "Mo 1.42 0.82 0.00", "S 3.05 0.02 1.56", "S 3.05 0.02 -1.56", "Mo 4.72 0.92 0.00", "Mo -1.42 0.82 0.00", "Mo -3.15 3.62 0.00", "S -1.54 2.63 1.56", "S -1.54 2.63 -1.56", "Mo 0.00 3.60 0.00", "S 1.54 2.63 1.56", "S 1.54 2.63 -1.56", "Mo 3.15 3.62 0.00", "Mo -1.56 -4.54 0.00", "Mo -3.12 -1.80 0.00", "S -1.51 -2.65 1.56", "S -1.51 -2.65 -1.56", "Mo 1.56 -4.54 0.00", "Mo 0.00 -1.64 0.00", "S 1.51 -2.65 1.56", "S 1.51 -2.65 -1.56", "Mo -4.72 0.92 0.00", "S -3.05 0.02 1.56", "S -3.05 0.02 -1.56"], "landing_from_above": ["Cl 0.01 -0.01 1.77", "Mo 3.14 -1.82 0.03", "Mo 1.54 0.95 0.13", "S 3.19 0.01 1.60", "S 3.05 0.03 -1.49", "Mo 4.75 0.92 0.01", "Mo -1.51 0.88 0.09", "Mo -3.16 3.64 -0.01", "S -1.60 2.74 1.59", "S -1.52 2.65 -1.52", "Mo 0.01 3.64 0.04", "S 1.61 2.79 1.63", "S 1.54 2.67 -1.51", "Mo 3.17 3.66 0.01", "Mo -1.59 -4.58 0.01", "Mo -3.15 -1.82 0.04", "S -1.61 -2.79 1.63", "S -1.54 -2.68 -1.51", "Mo 1.58 -4.57 0.01", "Mo -0.05 -1.81 0.13", "S 1.59 -2.77 1.61", "S 1.50 -2.66 -1.49", "Mo -4.74 0.92 -0.01", "S -3.17 0.02 1.59", "S -3.05 0.00 -1.52"], "top_of_the_path": ["Cl 0.00 -0.06 0.00", "Mo 3.15 -1.82 0.00", "Mo 1.92 1.13 0.00", "S 3.24 0.00 1.61", "S 3.24 0.00 -1.61", "Mo 4.82 0.90 0.00", "Mo -1.92 1.13 0.00", "Mo -3.19 3.74 0.00", "S -1.62 2.82 1.61", "S -1.62 2.82 -1.61", "Mo 0.00 3.64 0.00", "S 1.62 2.82 1.61", "S 1.62 2.82 -1.61", "Mo 3.19 3.74 0.00", "Mo -1.65 -4.64 0.00", "Mo -3.15 -1.82 0.00", "S -1.64 -2.83 1.61", "S -1.64 -2.83 -1.62", "Mo 1.65 -4.64 0.00", "Mo 0.00 -2.28 0.00", "S 1.63 -2.82 1.61", "S 1.64 -2.83 -1.61", "Mo -4.82 0.90 0.00", "S -3.24 0.00 1.61", "S -3.24 0.00 -1.61"]}, "run_times": ["r²SCAN+rVV10 relaxations of the perfect sheet's unit in VASP, at eight lattice constants (3 atoms): 1,317 s on 8 vCPUs (AMD EPYC).", "r²SCAN+rVV10 relaxation in VASP, with any trials of other spin states, 6 runs (79 to 80 atoms): 908 to 14,539 s each on 32 vCPUs (AMD EPYC, Intel Xeon).", "a search for resting places and paths, by the learned potential PET-MAD-S 1.6 (80 atoms): 539 s on 8 vCPUs (AMD EPYC).", "r²SCAN+rVV10 relaxation of one image across its path, in VASP, 6 runs (80 atoms): 2,723 to 6,560 s each on 16 vCPUs (AMD EPYC, Intel Xeon).", "r²SCAN+rVV10 search for a saddle in VASP, with the guest's vibrations and any trials of other spin states there (80 atoms): 6,087 s on 32 vCPUs (Intel Xeon).", "single points in VASP, with any trials of other spin states, by r²SCAN+rVV10, rev-vdW-DF2, RPBE+D3(0), 3 runs (79 to 80 atoms): 5,588 to 16,080 s each on 16 vCPUs (AMD EPYC).", "single points in VASP, with any trials of other spin states, by r²SCAN+rVV10, HSE06+D3(BJ), 3 runs (79 to 80 atoms): 3,960 to 21,966 s each on 32 vCPUs (AMD EPYC, Intel Xeon).", "single points in VASP, with any trials of other spin states, by r²SCAN+rVV10 (79 atoms): 14,796 s on 16 vCPUs (AMD EPYC).", "the guest's vibrations by finite differences, in r²SCAN+rVV10, in VASP (80 atoms): 3,501 s on 16 vCPUs (AMD EPYC).", "single points in VASP, with any trials of other spin states, by r²SCAN+rVV10, rev-vdW-DF2, RPBE+D3(0), 2 runs (1 to 2 atoms): 287 to 704 s each on 8 vCPUs (AMD EPYC, Intel Xeon).", "single points in VASP, with any trials of other spin states, by r²SCAN+rVV10, HSE06+D3(BJ), 2 runs (1 to 2 atoms): 197 to 564 s each on 8 vCPUs (AMD EPYC).", "single points in VASP, with any trials of other spin states, by r²SCAN+rVV10 (1 atoms): 139 s on 8 vCPUs (AMD EPYC).", "r²SCAN+rVV10 relaxation in VASP, with any trials of other spin states (2 atoms): 203 s on 8 vCPUs (Intel Xeon)."]}